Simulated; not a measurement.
{"formula": "CaCrNb2N4", "space_group": "Cmcm", "property": "Bader charges", "method": {"name": "r²SCAN, with Bader's analysis of the density", "program": "our DFT code", "known_error": "In our tests on over 100 crystals, our DFT code's and VASP's mean charges of an element differed by 0.01 e in the median, and by about 0.3 e at most, in perchlorates, where our DFT code's match a calculation with all the electrons."}, "notes": ["Sites are numbered by element in the order of the structure's list, and are given only where an element's atoms differ by 0.05 e or more.", "A Bader charge is not an oxidation state: in a salt it's usually smaller, and in an alloy it also counts how the atoms share the space.", "Our own script averages the atoms' charges, and gives any maximum of the density on a bond between two like atoms of a non-metal or metalloid to those atoms.", "Electrons between the atoms, as in an electride, count as an atom's unless the density has a maximum there.", "The remaining notes are on the crystal's structure and ground state.", "r²SCAN can give a metal moments that are too large, or that the real one lacks, and can choose the wrong order."], "caution": "The crystal's structure or ground state is in some doubt; see the notes after the results.", "structure": {"cell": {"a": 3.132, "b": 10.771, "c": 10.852}, "sites": [["Ca", "4c", 0, 0.1047, 0.25], ["Cr", "4c", 0, 0.8393, 0.25], ["Nb", "8f", 0, 0.3691, 0.0431], ["N", "4a", 0, 0, 0], ["N", "4c", 0, 0.4343, 0.25], ["N", "8f", 0, 0.2694, 0.6157]], "relaxed_in": "r²SCAN", "starting_structure": "a calculated one from the Alexandria database"}, "values": {"mean_charges_e": {"Ca": 1.47, "Cr": 1.29, "Nb": 1.96, "N": -1.67}, "charges_of_unlike_sites_e": {"N1": -1.71, "N2": -1.63, "N3": -1.67}, "mean_basin_volumes_Å3": {"Ca": 11.2, "Cr": 8.3, "Nb": 11.2, "N": 12.4}}, "ground_state": {"method": "r²SCAN", "program": "our DFT code", "energy_above_hull_meV_per_atom": 117, "magnetic_order": "antiferromagnetic"}, "notes_on_the_results": {"notes": ["The remaining notes are on the crystal's structure and ground state.", "Without a U, r²SCAN may turn an insulating nitride with moments into a metal: in our tests HSE06 opened a gap of over 0.3 eV in 12 of 40 such metals."]}, "run_times": {"this_property": ["Our DFT code, r²SCAN single point with Bader charges (32 atoms, 288 k-points, spin-polarised): 93 s on 16 vCPUs (Intel Xeon)."]}}